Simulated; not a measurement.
{"formula": "La2Ag5Zn5", "space_group": "Pmmm", "property": "electric field gradients and quadrupole couplings", "method": {"name": "r²SCAN", "program": "dft", "known_error": "In our tests on 74 crystals, 83 quadrupole couplings of various elements lay typically 10% from the measured ones, and within 25% four times in five, though small ones can be far off."}, "notes": ["The gradients are for atoms at rest. Vzz is the tensor's principal value of largest size. A coupling is the size of eQVzz/h, for the isotope's tabulated quadrupole moment Q (Stone, IAEA, INDC(NDS)-0833, 2021). A site's number counts its element's sites in the structure's order."], "caution": "Some of these results are doubtful; see the notes after them.", "values": {"sites": {"La1": {"Vzz_1e21_V_per_m2": 1.1, "asymmetry": 0.33, "Vzz_axis": "along a", "isotope": "139La", "quadrupole_coupling_size_MHz": 5.47, "highest_NQR_line_MHz": 1.16}, "La2": {"Vzz_1e21_V_per_m2": 1.31, "asymmetry": 0.15, "Vzz_axis": "along a", "isotope": "139La", "quadrupole_coupling_size_MHz": 6.53, "highest_NQR_line_MHz": 1.4}, "Ag1": {"Vzz_1e21_V_per_m2": 3.59, "asymmetry": 0.34}, "Ag2": {"Vzz_1e21_V_per_m2": 3.97, "asymmetry": 0.15}, "Zn1": {"Vzz_1e21_V_per_m2": 0.89, "asymmetry": 0.55, "isotope": "67Zn", "quadrupole_coupling_size_MHz": 2.63, "highest_NQR_line_MHz": 0.749}, "Zn2": {"Vzz_1e21_V_per_m2": -3.96, "asymmetry": 0.12, "isotope": "67Zn", "quadrupole_coupling_size_MHz": 11.7, "highest_NQR_line_MHz": 3.5}, "Zn3": {"Vzz_1e21_V_per_m2": -3.5, "asymmetry": 0.21, "isotope": "67Zn", "quadrupole_coupling_size_MHz": 10.3, "highest_NQR_line_MHz": 3.07}}}, "structure": {"cell": {"a": 4.311, "b": 5.681, "c": 9.579}, "sites": [["La", "1a", 0, 0, 0], ["La", "1g", 0, 0.5, 0.5], ["Ag", "1d", 0.5, 0, 0.5], ["Ag", "4v", 0.5, 0.2505, 0.2433], ["Zn", "1f", 0.5, 0.5, 0], ["Zn", "2q", 0, 0, 0.3343], ["Zn", "2r", 0, 0.5, 0.1564]], "relaxed_in": "r²SCAN", "starting_structure": "a calculated one from the Alexandria database"}, "ground_state": {"method": "r²SCAN", "program": "dft", "energy_above_hull_meV_per_atom": 23, "magnetic_order": "none"}, "notes_on_the_results": {"notes": ["At La1, a coarser mesh of k-points changes the gradient by 7%.", "At La2, a coarser mesh of k-points changes the gradient by 7%.", "At Ag1, Ag2, Zn1, Zn2 and Zn3, a coarser mesh of k-points may change the gradient by up to a quarter, or by 0.04 × 10²¹ V/m² where it is small.", "The remaining notes are on the crystal's structure and ground state.", "Another structure of this formula, one from Alexandria in space group Pmmm too but with its atoms arranged differently, lies 19 meV per atom below the crystal."]}, "run_times": {"this_property": ["r²SCAN single point with electric field gradients, 2 runs (12 atoms): 21 s (378 k-points) and 37 s (800 k-points) on 16 vCPUs (Intel Xeon)."]}}